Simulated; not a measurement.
{"title": "CF₄ breaking its C–F bond, on bare Pt(111)", "sort": "an etchant's dissociation", "process": "chemical etching, by neutral molecules or atoms in a vacuum, with no ions, light or solvent", "equation": "the surface + CF₄(g) → CF₃ (on 1 Pt) + F (on 1 Pt)", "notation": "A star marks an atom that is bound to the rest of the solid, a dot a dangling bond, and (g) one molecule or atom in the gas.", "surface": "bare Pt(111).", "molecules": ["CF₄, carbon tetrafluoride"], "series": [{"series": "A molecule breaks one of its bonds on a bare surface (the surface: bare Pt(111))", "what_changes": "the etchant", "here": "CF₄"}, {"series": "A molecule breaks one of its bonds on a bare surface (the etchant: CF₄)", "what_changes": "the surface and its site", "here": "bare Pt(111)"}], "method": {"slab": "The slab was cut from the bulk crystal, with 4 atomic layers. The lowest 2 are held at the bulk's places. For this record DFT relaxed all but the 32 held atoms of the slab's 64 (Pt₆₄), in a periodic cell of 11.10 by 11.10 Å at 120° (1.07 nm²) that is 25 Å high.", "dft": "Plane-wave PAW DFT, with a cutoff of 570 eV (around which the plane waves fade out), a 3×3 mesh of k-points centred on Γ, Gaussian smearing of 0.2 eV and a dipole correction. Each gas is one molecule in a box, at the same cutoff. Structures were converged on r²SCAN+rVV10's own forces, to 0.03 eV/Å unless a doubt says otherwise, by our optimiser, in which a learned potential only chooses the next point. Each energy is then a single point with a search for lower electronic states, magnetic ones included. The values in rev-vdW-DF2 and RPBE are such single points on r²SCAN+rVV10's structures, and not those methods' own minima or saddles. RPBE has no dispersion term, so can put a state that dispersion binds, as it does a large adsorbed molecule, far too high.", "search": "Paths were searched with the potential PET-MAD (PET-MAD-S 1.6, learned from r²SCAN without spin), with D3(BJ) added. From 2 choices of reacting atoms it relaxed 105 poses with the bonds half made, tried to climb from 16 of them to saddles, and drove the bonds from 10 other starts, and found 25 paths, repeats included. The choices were of these sorts: with only F drawn to Pt; with F drawn to Pt and C to Pt. 4 of the lowest paths were then tried in DFT. The record gives one that runs downhill from the gas if there is one, and otherwise the lowest, preferring those without side reactions. Each saddle has a negative curvature in DFT, and was followed down on both sides. A lower path, or another reaction altogether, may exist. Any barrier between the gas and the path's start wasn't searched for in DFT. Beside those counts, a second search from 28 new starts, with another learned potential, offered DFT one further path. The lowest product was sought from poses of the whole gas, and then by 409 relaxations in another learned potential, with the fragments set down at random sites or as in like cases' products. DFT relaxed 4 of the forms that those searches gave. The times that are listed leave out those searches' runs on the potentials.", "zero_point_terms": "They are harmonic, from the vibrations of 7 atoms at and around the reacting bonds, with all the others held.", "warnings": "The optimiser's points go through the program's interface for dynamics, which can warn of a trajectory's energy whenever the search jumps to an unrelated structure. A real change of electronic state at a given structure shows against its single point, and is then listed as a doubt."}, "known_errors": ["This sort of step hasn't been checked against measurements. Where 17 saddles from the same search were set against experiments, mostly for small molecules on silicon and metals, r²SCAN+rVV10's energy from the gas was off by 0.38 eV on average (70% of their mean size), and too low in 16. In a related check of 14 measured bonds of H, O, Cl and I atoms to metals, r²SCAN+rVV10 overbound by a mean 12% (28% in the four with a halogen), where RPBE erred by 5%.", "In a random 44 steps with a whole barrier, a harder search from another seed moved that by a mean 0.04 eV (3%), and lowered no highest saddle by over 0.05 eV, but in two it found only a barrier 0.3 or 0.5 eV (5 or 48%) higher. Of eight with a partial or stray path, it lowered one by 1.05 eV (75% of those barriers' mean). Of 11 with no barrier, it gave a saddle in one. ", "Energies are electronic ones, extrapolated to no smearing, with no zero-point, thermal or entropy terms and no spin–orbit coupling. They hold for this slab and coverage, and the slab's size wasn't varied for this case."], "doubts": ["Some of these results are doubtful; see the notes after them."], "reacting_bonds": {"mechanism_searched": "One C–F bond parts. The halves were drawn towards open atoms of the surface, but are free to end anywhere, or to part further.", "site_and_mechanism": "with F drawn to Pt and C to Pt", "bonds_to_break": ["F66–C65"], "pairs_that_the_search_drew_together": ["Pt49–F66", "Pt50–C65"]}, "outcome": "One saddle was found on the path.", "values": [{"quantity": "barrier", "definition": "The energy of the saddle less that of the path's start.", "eV": {"r²SCAN+rVV10": 2.56, "rev-vdW-DF2": 2.52, "RPBE": 2.63}, "agreement": "The slab's 2 methods with dispersion span 0.04 eV, or 2% of r²SCAN+rVV10's value.", "zero_point_term_to_add_eV": {"r²SCAN+rVV10": -0.09}}, {"quantity": "saddle's energy from the gas", "definition": "The energy of the saddle less that of the reactants apart. It's negative where the saddle lies below the gas's level.", "eV": {"r²SCAN+rVV10": 2.29, "rev-vdW-DF2": 2.37, "RPBE": 2.82}, "agreement": "The slab's 2 methods with dispersion agree on the sign, and span 0.08 eV, or 3% of r²SCAN+rVV10's value. RPBE, without dispersion, has the same sign as r²SCAN+rVV10.", "zero_point_term_to_add_eV": {"r²SCAN+rVV10": -0.09}}, {"quantity": "reverse barrier", "definition": "The energy of the saddle less that of the path's end.", "eV": {"r²SCAN+rVV10": 2.18, "rev-vdW-DF2": 2.0, "RPBE": 1.72}, "agreement": "The slab's 2 methods with dispersion span 0.18 eV, or 8% of r²SCAN+rVV10's value.", "zero_point_term_to_add_eV": {"r²SCAN+rVV10": -0.04}}, {"quantity": "largest rise", "definition": "Each method's own largest rise from one state to a later one, between the reactants and the products, among the states that it calculated. In r²SCAN+rVV10 it's from the path's start to the saddle.", "eV": {"r²SCAN+rVV10": 2.56, "rev-vdW-DF2": 2.52, "RPBE": 2.82}, "agreement": "The slab's 2 methods with dispersion span 0.04 eV, or 2% of r²SCAN+rVV10's value.", "zero_point_term_to_add_eV": {"r²SCAN+rVV10": -0.09}}, {"quantity": "adsorption energy", "definition": "The energy of the path's start less that of the reactants apart. It's negative where the gas binds, before it reacts. Only places near the reacting sites were searched.", "eV": {"r²SCAN+rVV10": -0.27, "rev-vdW-DF2": -0.15, "RPBE": 0.18}, "agreement": "The slab's 2 methods with dispersion agree on the sign, and span 0.12 eV, or 44% of r²SCAN+rVV10's value. RPBE, without dispersion, has the opposite sign to r²SCAN+rVV10.", "zero_point_term_to_add_eV": {"r²SCAN+rVV10": 0.01}}, {"quantity": "reaction energy", "definition": "The energy of the path's end less that of the reactants apart. It's negative where the step releases energy. The product is the minimum in which this path ends, and may not be the lowest.", "eV": {"r²SCAN+rVV10": 0.11, "rev-vdW-DF2": 0.37, "RPBE": 1.1}, "agreement": "The slab's 2 methods with dispersion agree on the sign, and span 0.26 eV, or 236% of r²SCAN+rVV10's value. RPBE, without dispersion, has the same sign as r²SCAN+rVV10.", "zero_point_term_to_add_eV": {"r²SCAN+rVV10": -0.04}}], "rate_constants": {"about": "log₁₀ of rates in s⁻¹ over one saddle at one site, by harmonic transition-state theory. Each takes its method's energies, and r²SCAN+rVV10's quantum vibrations of the atoms that the zero-point terms cover, with those under 50 cm⁻¹ raised to that. The spread is that of the methods with dispersion. It isn't the whole error, since tunnelling, other paths, anharmonic motion and the other atoms' entropy are left out. None is given where a barrier is too low for the theory, or from a molecule that the method binds by under 3kT. They haven't been checked against measurements, and aren't rates of growth or etching.", "tables": [{"of": "From the gas over the saddle. It's for a free site and an ideal gas at 1 Torr, and holds while adsorbed molecules mostly desorb again. None is given where they would mostly fill the site.", "rates": [{"celsius": 25, "log10_per_second": {"r²SCAN+rVV10": -34.8, "rev-vdW-DF2": -36.1, "RPBE": -43.6}, "spread_in_decades": 1.3}, {"celsius": 250, "log10_per_second": {"r²SCAN+rVV10": -18.0, "rev-vdW-DF2": -18.7, "RPBE": -23.1}, "spread_in_decades": 0.7}, {"celsius": 600, "log10_per_second": {"r²SCAN+rVV10": -8.8, "rev-vdW-DF2": -9.3, "RPBE": -11.9}, "spread_in_decades": 0.5}]}, {"of": "From the path's start over the saddle. The molecule can desorb instead, so this doesn't rank gases by how readily they react.", "rates": [{"celsius": 25, "log10_per_second": {"r²SCAN+rVV10": -28.9, "rev-vdW-DF2": -28.2, "RPBE": null}, "spread_in_decades": 0.7}, {"celsius": 250, "log10_per_second": {"r²SCAN+rVV10": -10.7, "rev-vdW-DF2": -10.3, "RPBE": null}, "spread_in_decades": 0.4}, {"celsius": 600, "log10_per_second": {"r²SCAN+rVV10": -0.9, "rev-vdW-DF2": null, "RPBE": null}}]}, {"of": "Backwards from the path's end over the saddle.", "rates": [{"celsius": 25, "log10_per_second": {"r²SCAN+rVV10": -22.7, "rev-vdW-DF2": -19.7, "RPBE": -14.8}, "spread_in_decades": 3.0}, {"celsius": 250, "log10_per_second": {"r²SCAN+rVV10": -6.8, "rev-vdW-DF2": -5.1, "RPBE": -2.4}, "spread_in_decades": 1.7}, {"celsius": 600, "log10_per_second": {"r²SCAN+rVV10": 1.6, "rev-vdW-DF2": 2.6, "RPBE": 4.3}, "spread_in_decades": 1.0}]}]}, "notes": ["A separate search over sites and conformers found no product of this equation alone that lies more than 0.05 eV below this path's."], "states": {"about": "All of these are r²SCAN+rVV10's, unless a key names another method. An atom's number is its place in the cell, and a bonded neighbour is any atom within about 1.3 times the sum of the covalent radii, which at a saddle can be a mere contact. Energies count from the surface before the step, with any arriving gas far away. An imaginary wavenumber is from DFT's curvature along a direction that the optimiser's model gave, so its size is a lower limit. Atoms' moments are Hirshfeld's. Where a molecule has no bound empty level, its LUMO is a state of its box. A d band's centre is taken from 10 eV below the Fermi level to 5 eV above. The dipole is the whole cell's, and is positive where its positive end is on top.", "in_order": [{"state": "the surface before the step", "is": "a minimum", "bonded_neighbours_Å": {"Pt49": "9 Pt at 2.78 to 2.79", "Pt50": "9 Pt at 2.78 to 2.79"}, "bader_charges_e": {"Pt49": -0.05, "Pt50": -0.05}, "work_function_eV": 5.82, "d_band_centres_from_the_fermi_level_eV": {"Pt49": -2.43, "Pt50": -2.42}, "dipole_e_Å": 0.0}, {"state": "the arriving gas", "is": "a molecule of CF₄", "lengths_Å": {"F66–C65": 1.32}, "bonded_neighbours_Å": {"C65": "F67 1.32, F66 1.32, F69 1.32, F68 1.32", "F66": "C65 1.32"}, "bader_charges_e": {"C65": 2.66, "F66": -0.66}, "homo_lumo_gap_eV": {"r²SCAN+rVV10": 10.81}}, {"state": "the path's start", "is": "a minimum", "energy_eV": -0.27, "lengths_Å": {"F66–C65": 1.33, "Pt49–F66": 3.2, "Pt50–C65": 4.1}, "bonded_neighbours_Å": {"Pt49": "9 Pt at 2.77 to 2.78", "Pt50": "9 Pt at 2.77 to 2.79", "C65": "F69 1.32, F67 1.32, F68 1.33, F66 1.33", "F66": "C65 1.33"}, "bader_charges_e": {"Pt49": -0.04, "Pt50": -0.04, "C65": 2.65, "F66": -0.67, "sum over the atoms from the gas": -0.03}, "work_function_eV": 5.7, "dipole_e_Å": 0.07}, {"state": "the saddle", "is": "a saddle", "energy_eV": 2.29, "lengths_Å": {"F66–C65": 2.32, "Pt49–F66": 1.98, "Pt50–C65": 3.44}, "imaginary_wavenumber_per_cm": 144, "bonded_neighbours_Å": {"Pt49": "F66 1.98, 9 Pt at 2.79 to 2.82", "Pt50": "9 Pt at 2.75 to 2.81", "C65": "F69 1.30, F68 1.31, F67 1.32", "F66": "Pt49 1.98"}, "bader_charges_e": {"Pt49": 0.29, "Pt50": -0.04, "C65": 2.12, "F66": -0.58, "sum over the atoms from the gas": -0.45}, "moments_muB": {"cell": -0.06, "Pt49": 0.01, "Pt50": -0.03, "C65": 0.48, "F66": 0.03}, "work_function_eV": 5.84, "dipole_e_Å": -0.02}, {"state": "the path's end", "is": "a minimum", "energy_eV": 0.11, "lengths_Å": {"F66–C65": 3.14, "Pt49–F66": 1.95, "Pt50–C65": 2.02}, "bonded_neighbours_Å": {"Pt49": "F66 1.95, 9 Pt at 2.77 to 2.82", "Pt50": "C65 2.02, 9 Pt at 2.77 to 2.92", "C65": "F68 1.34, F69 1.34, F67 1.36, Pt50 2.02", "F66": "Pt49 1.95"}, "bader_charges_e": {"Pt49": 0.32, "Pt50": 0.1, "C65": 1.83, "F66": -0.56, "sum over the atoms from the gas": -0.71}, "work_function_eV": 6.36, "dipole_e_Å": -0.32}]}, "structures": {"about": "Positions in Å of the reacting groups and the atoms that hold them, with the vacuum along +z. The minima and saddles are r²SCAN+rVV10's. The slab is periodic in its plane, so two bonded atoms may be printed a cell apart.", "the path's start": "Pt49 0.00 6.41 12.78; Pt50 -1.39 8.82 12.79; C65 -1.32 6.93 16.43; F66 -0.29 6.24 15.96; F67 -1.24 8.19 16.02; F68 -2.45 6.40 15.98; F69 -1.31 6.90 17.75", "the saddle": "Pt49 0.01 6.39 12.85; Pt50 -1.40 8.82 12.77; C65 -1.34 7.92 16.10; F66 -0.03 6.49 14.83; F67 -1.44 9.24 16.01; F68 -2.50 7.33 15.95; F69 -0.73 7.55 17.19", "the path's end": "Pt49 0.00 6.41 12.85; Pt50 -1.40 8.85 13.01; C65 -1.44 8.94 15.02; F66 0.14 6.24 14.79; F67 -2.09 10.05 15.46; F68 -2.08 7.89 15.56; F69 -0.21 8.98 15.55"}, "notes_on_the_results": {"doubts": ["The program warned of the electronic state or energy of the surface before the step (unconfirmed nonmagnetic state).", "The program warned of the electronic state or energy of the path's start (unconfirmed state).", "The program warned of the electronic state or energy of the saddle (unconfirmed state).", "The program warned of the electronic state or energy of the path's end (unconfirmed state)."]}, "run_times": ["search for the step's paths with the learned potential PET-MAD and D3(BJ) (69 atoms): 1,117 s on 16 vCPUs (Intel Xeon).", "starts for a second search with the learned potential PET-MAD and D3(BJ) (69 atoms): 180 s on 8 vCPUs (AMD EPYC).", "searches for saddles and their ends with a learned potential, and not DFT (69 atoms): 130 s on one shared H100.", "single points on a second search's paths with the learned potential PET-MAD and D3(BJ) (69 atoms): 19 s on 4 vCPUs (AMD EPYC).", "r²SCAN+rVV10 relaxation, with the learned potential PET-MAD choosing the steps, 7 runs (64 to 69 atoms): 194 to 730 s each on 16 vCPUs (AMD EPYC 9755, Intel Xeon, Intel Xeon 6975P-C).", "r²SCAN+rVV10 single point, with a search for lower electronic states, 10 runs (64 to 69 atoms): 1,655 to 6,254 s each on 16 vCPUs (AMD EPYC, AMD EPYC 9755, Intel Xeon, Intel Xeon 6975P-C).", "r²SCAN+rVV10 relaxation of a molecule in the DFT code, with the learned potential PET-MAD choosing the steps (5 atoms): 15 s on 8 vCPUs (AMD EPYC).", "r²SCAN+rVV10 single point of a molecule in the DFT code, with a search for lower electronic states (5 atoms): 16 s on 8 vCPUs (AMD EPYC).", "r²SCAN+rVV10 search for saddles and their ends in the DFT code, with the learned potential PET-MAD choosing the steps (69 atoms): 9,996 s on 16 vCPUs (Intel Xeon Platinum 8259CL).", "r²SCAN+rVV10 search for saddles and their ends in the DFT code, with the learned potential PET-MAD choosing the steps (69 atoms): 13,480 s on 32 vCPUs (AMD EPYC).", "r²SCAN+rVV10 single point, with a search for lower electronic states, 3 runs (69 atoms): 1,123 to 2,406 s each on 32 vCPUs (AMD EPYC, Intel Xeon).", "rev-vdW-DF2 single point of a molecule in the DFT code, with a search for lower electronic states (5 atoms): 10 s on 8 vCPUs (AMD EPYC).", "RPBE single point of a molecule in the DFT code, with a search for lower electronic states (5 atoms): 5 s on 8 vCPUs (AMD EPYC).", "rev-vdW-DF2 single point, with a search for lower electronic states (64 atoms): 917 s on 16 vCPUs (AMD EPYC).", "RPBE single point, with a search for lower electronic states (64 atoms): 556 s on 16 vCPUs (Intel Xeon).", "rev-vdW-DF2 single points on 3 structures in the DFT code, with a search for lower electronic states (69 atoms): 1,713 s on 32 vCPUs (Intel Xeon).", "RPBE single points on 3 structures in the DFT code, with a search for lower electronic states (69 atoms): 1,335 s on 32 vCPUs (Intel Xeon).", "r²SCAN+rVV10 force constants by finite differences in the DFT code, 3 runs (64 to 69 atoms): 995 to 2,886 s each on 16 vCPUs (Intel Xeon).", "r²SCAN+rVV10 force constants by finite differences in the DFT code (5 atoms): 65 s on 8 vCPUs (AMD EPYC).", "r²SCAN+rVV10 force constants by finite differences in the DFT code (69 atoms): 2,926 s on 32 vCPUs (AMD EPYC)."]}